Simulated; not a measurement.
{"formula": "ZrNbB4", "space_group": "Immm", "property": "relaxed structure and formation energy", "method": {"name": "r²SCAN", "program": "dft", "known_error": "On alloys and other crystals with few anions or none in our tests, it missed measured formation enthalpies by 0.05 eV per atom and volumes by 1.5% on average. Its competing phases and elements may have used any of our builds. Put on one zero, their energies agreed within 0.13 meV per atom in nine of ten, but about one magnetic run in fifty ended in another state."}, "notes": ["A learned potential took the relaxation's first steps, and DFT finished it. No distortion of lower symmetry was looked for, except any that an order of spins or orbitals brings, so the crystal may be unstable against one.", "The hull is built from a list of measured and predicted phases of these elements, in the same method. Most of those were relaxed by a learned potential and then loosely by DFT, which in a few left the potential's cell as it was.", "In our tests the cohesive energies of 22 transition metals missed by 0.4 eV per atom on average, and a compound carries its elements' errors in proportion.", "The states at the Fermi level are averaged over about 0.1 eV.", "The formation energy is relative to ω-Zr (lower in r²SCAN than its usual form), bcc Nb and α-rhombohedral B."], "structure": {"cell": {"a": 3.137, "b": 5.42, "c": 6.866}, "sites": [["Zr", "2a", 0, 0, 0], ["Nb", "2c", 0.5, 0.5, 0], ["B", "8l", 0, 0.3338, 0.2492]], "relaxed_in": "r²SCAN", "before_relaxation": {"source": "a calculated one from the Open Quantum Materials Database", "space_group": "Immm", "cell": {"a": 3.147, "b": 5.44, "c": 6.866}, "sites": [["Zr", "2a", 0, 0, 0], ["Nb", "2c", 0.5, 0.5, 0], ["B", "8l", 0, 0.3338, 0.2493]]}}, "values": {"formation_energy_eV_per_atom": -0.908, "energy_above_hull_meV_per_atom": 6, "cohesive_energy_eV_per_atom": 7.06, "band_gap_eV": 0.0, "states_at_fermi_level_per_eV_per_atom": 0.24, "unenhanced_sommerfeld_coefficient_mJ_per_K2_per_mol_of_atoms": 0.57, "density_g_per_cm3": 6.47, "volume_Å3_per_atom": 9.73, "magnetic_order": "none", "dimensions_of_bonding": 3, "is_polar": false, "nearest_neighbours_Å": {"B–B": 1.8, "Nb–B": 2.49, "Zr–B": 2.49}, "neighbours": {"Zr": "12 B (4 at 2.49 and 8 at 2.50 Å), 6 Nb (4 at 3.13 and 2 at 3.43 Å) and 2 Zr at 3.14 Å", "Nb": "12 B (8 at 2.49 and 4 at 2.50 Å), 6 Zr (4 at 3.13 and 2 at 3.43 Å) and 2 Nb at 3.14 Å", "B": "3 B (1 at 1.80 and 2 at 1.81 Å), 3 Nb (2 at 2.49 and 1 at 2.50 Å) and 3 Zr (1 at 2.49 and 2 at 2.50 Å)"}, "lowest_mixture_of_other_formulas": [{"formula": "ZrNb2B6", "space_group": "P6/mmm", "share_of_atoms": 0.75, "formation_energy_eV_per_atom": -0.861, "structure_is_from": "our own calculations"}, {"formula": "ZrB2", "space_group": "P6/mmm", "share_of_atoms": 0.25, "formation_energy_eV_per_atom": -1.063, "structure_is_from": "the Materials Project"}], "energy_above_that_mixture_meV_per_atom": 4}, "notes_on_the_results": {"notes": ["The crystal lies 6 meV per atom above another structure of this formula, one from the Materials Project in space group P6/mmm. That structure has a formation energy of −0.914 eV per atom and 9.7 Å³ per atom, and is listed with 6 atoms in its primitive cell. On its own mesh of k-points, that structure's gap is zero in r²SCAN.", "The relaxed crystal is itself among the listed phases, one built by analogy with a form of HfNbB₄.", "No lower state came from starting with parallel or opposed spins."]}, "run_times": {"relaxation_and_ground_state": ["The learned potential PET-MAD, first guess at the structure, which DFT may not use (6 atoms): 11 s on 4 vCPUs (AMD EPYC).", "r²SCAN single point, 9 runs: from 6 s (6 atoms, 540 k-points, light settings) to 16 s (12 atoms, 270 k-points, spin-polarised, light settings) on 4 vCPUs (Intel Xeon), summing to 91 s.", "r²SCAN single point, 3 runs (12 atoms, spin-polarised, light settings): from 10 s to 22 s (both of those: 320 k-points) on 16 vCPUs (Intel Xeon), summing to 43 s.", "r²SCAN relaxation (6 atoms, 720 k-points, 6 steps): 15 s on 4 vCPUs (Intel Xeon).", "r²SCAN single point with band energies (6 atoms, 800 k-points, bands at 573 k-points): 7 s on 16 vCPUs (Intel Xeon).", "Together these used 21 vCPU-minutes."]}}